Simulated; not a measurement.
{"formula": "CdZn4O5", "space_group": "I-4m2", "property": "point defect", "of": {"defect": "N on O's site", "site": ["O", "4f", 0, 0.5, 0.0615]}, "method": {"name": "HSE06 supercell at one k-point, with the atoms held where r²SCAN left them after a search in PBEsol, and corrected for its size", "program": "VASP 6.6.1, with our DFT code for the band gap and the permittivities, and pydefect 0.10.1 for the correction"}, "notes": ["Charges from +1 to −1 were calculated, in a supercell of 90 atoms whose images lie 9.8 Å apart. There, at one mean-value k-point, away from Γ, VASP relaxed twelve defect structures with PBEsol, and then, with r²SCAN, the best at each charge that the defect held. A relaxation stops, often at its first step in the second functional, once it is predicted to gain under 4 meV more in the first or 8 meV in the second, and that gain is counted. One that runs out of steps may have up to 50 meV left. The size correction (after Kumagai and Oba) uses a static permittivity of 10.1 to 10.4 by axis. Of three sites it is on the one that is lowest at a charge of −1, by 0.09 and 0.11 eV in PBEsol. Its other charges were started only there, and on another site its levels may differ.", "Each charge's spin was chosen at a k-point that splits degenerate levels, and in PBEsol unless another came close there, so a higher one may be the true one. Only the nearest neighbours are listed, so longer bonds may be left out.", "The remaining notes are on the crystal's structure and ground state.", "The gap of an oxide of Zn, Cd, In or tetravalent Sn in r²SCAN is often half the real one."], "caution": "Some of these results are doubtful; see the notes after them.", "values": {"host_band_gap_eV": 1.89, "stable_charges": [0, -1], "transition_levels": [{"charges": "0/-1", "above_valence_band_eV": 1.57, "below_conduction_band_eV": 0.32}]}, "structure": {"cell": {"a": 3.276, "c": 23.46}, "sites": [["Cd", "2a", 0, 0, 0], ["Zn", "4e", 0, 0, 0.2028], ["Zn", "4e", 0, 0, 0.3914], ["O", "2c", 0, 0.5, 0.25], ["O", "4f", 0, 0.5, 0.0615], ["O", "4f", 0, 0.5, 0.6557]], "relaxed_in": "r²SCAN", "starting_structure": "a calculated one, made by putting other elements into a structure from the Materials Project or the Crystallography Open Database and relaxing it with the learned potential PET-OMat"}, "ground_state": {"method": "r²SCAN", "program": "our DFT code", "energy_above_hull_meV_per_atom": 38, "magnetic_order": "none"}, "notes_on_the_results": {"notes": ["VASP then ran HSE06 on four of the defect's structures and on the perfect cell, with the atoms held. Those are the states that were stable in r²SCAN or might become so, and the hybrid hasn't tested any other charge. The valence-band top is the perfect cell's highest level, moved by r²SCAN's step from its k-point to the true top, and the gap of 1.9 eV is HSE06's by our DFT code.", "A carrier is widely spread in the hybrid. In so small a cell its exchange with itself and the size correction then make its level too deep, so that isn't settled.", "A charge of +1 isn't counted, since its last carriers are probably the band's own, which only so small a cell holds near the defect.", "As the Fermi level rises through the gap, the defect's charge seems to go from +1 to 0, then −1. (+1/0) isn't settled, and came out 0.05 eV above the valence-band top and 1.84 eV below the conduction-band bottom. (0/−1) lies 1.57 eV above the valence-band top and 0.32 eV below the conduction-band bottom.", "Counting from the valence-band top, the study from r²SCAN's energies, in the same gap, has (0/−1) at 1.64 eV.", "At a charge of −1, it has 2 Zn at 1.91 Å and 2 Cd at 2.13 Å, where O had 2 Zn at 1.97 Å and 2 Cd at 2.18 Å. At a charge of 0, with one unpaired electron and 68% of the atoms' spin on one N, it has 2 Zn at 1.95 Å and 2 Cd at 2.23 Å, where O had 2 Zn at 1.97 Å and 2 Cd at 2.18 Å. At a charge of +1, with two unpaired electrons and 42% of the atoms' spin on one N, it has 2 Zn at 1.95 Å and 2 Cd at 2.24 Å, where O had 2 Zn at 1.97 Å and 2 Cd at 2.18 Å.", "At a charge of +1 a carrier has a wide orbital, which in so small a cell gains up to 0.12 eV too much by exchange with itself, so it may be bound that much less."], "on_the_method": {"known_error": "Only two deep acceptors' levels were checked, which were 0.06 and 0.13 eV deeper than measured."}}, "run_times": {"this_property": ["Our DFT code, r²SCAN single point (10 atoms, 81 k-points): 4 s on 4 vCPUs (Intel Xeon 6975P-C).", "Our DFT code, HSE06 single point (10 atoms, 144 k-points): 15 min on 16 vCPUs (AMD EPYC).", "Our DFT code, r²SCAN single point with band energies (10 atoms, 243 k-points, bands at 4 k-points): 8 s on 4 vCPUs (AMD EPYC 9R45).", "Our DFT code, r²SCAN DFPT Γ-point phonons, permittivity and Born charges with their ground state (10 atoms, 288 k-points, 1,944-point k-mesh for the density and further k-points of its own for the field's response): 9.3 min on 4 vCPUs (Intel Xeon 6975P-C).", "pydefect, finite-size charge corrections, 19 runs: 2 to 5 s each on 4 vCPUs (AMD EPYC), summing to 55 s.", "Its runs, timed or not, include those on the perfect crystal, and the semilocal search for the defect's structures."]}}